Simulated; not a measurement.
{"material": "amorphous SiO₂/largely crystalline HfO₂ with an oxide layer of B, at 3.6×10¹⁴ cations/cm²", "family": "thinner and thicker dipole layers between amorphous silica and largely crystalline hafnia", "design": {"dopant": "B", "codopant": null, "share": 50, "cations": 4}, "added_cations_1e14_per_cm2": {"B": 3.63}, "method": "Learned potentials made this structure. NEP89 quenched the two films, and PET-MAD relaxed them, and then, with every mass set to 25 u, melted the middle of the stack at 5000 K, held it at 3200 K for 4.5 ps, cooled it to 1400 K in 9 ps and then to 100 K, and relaxed it. r²SCAN at 500 eV (PAW, Γ point, dipole correction) then relaxed it for up to 12 steps, towards 0.12 eV/Å. Atoms tagged 0 stayed where the potentials put them, and those tagged 2 moved as one body. The undoped stacks' and crystalline oxides' values were calculated beforehand in the DFT code, with the same PAW files. A threshold shift is the vacuum step of a blank, which is the same stack with a layer of HfO₂, less this stack's. The blank's layer has as many cations as this one. What HSE06 adds to the blank is taken from a blank with eight. No cell was tested for whether bonds still join the silica to the hafnia.", "check_against_measurements": "At this dose the method failed its check. With La, Al and Y, mean shifts from the blank were 0.165 V off, where predicting no shift gives 0.166, though the three came out in the measured order. From the stack with no layer, which wasn't the check's zero, they were 0.05 V off. The measured values were interpolated or scaled from other doses, and the other elements and quantities are unchecked at this one. No measured shift was compared for B.", "limits": "There is no silicon channel, gate metal or fixed charge, and the layer was put at the interface by hand. The potentials have no explicit long-range electrostatics. PET-MAD's energies favour large dipoles more than r²SCAN's do, so it probably exaggerates differences between layers. The slab's free faces can set its gap. The melt's height is fixed by an assumed volume for each oxide, which the added thickness mostly repeats.", "note": "This is one small glass. Its step scatters from glass to glass by 0.6 to 1.2 V, depending on the layer, so only the mean of many is a prediction. A state's shares are as the DFT code divides it among the atoms, and another division would give other shares.", "zero_of_the_shifts": "The blank only adds HfO₂ to HfO₂, which should shift nothing, yet its vacuum step lies 0.21 ± 0.05 V from that of the stack with no layer, for an unknown cause. So the zero of these shifts is unsure by about that much, and those from the blank were mostly more negative than the measured ones. This layer's mean shift is negative from the blank and positive from the stack with no layer, so the calculation doesn't show which way it moves a threshold.", "threshold_shift_of_all_cells_V": {"mean": -0.098, "standard_error": 0.08, "cells": 127, "mean_from_the_stack_with_no_layer": 0.111}, "r2SCAN": {"vacuum_step_hafnia_less_silica_eV": -1.188, "slab_gap_eV": 4.031, "highest_filled_state_shares": {"Si": 0.04, "O": 0.95, "Hf": 0.01, "B": 0.0}, "lowest_empty_state_shares": {"Si": 0.0, "O": 0.38, "Hf": 0.62, "B": 0.0}, "threshold_shift_V": -0.15, "largest_force_left_eV_per_angstrom": 0.025, "dopants": {"B": {"effective_coordination_number": 3.14, "oxygen_bond_angstrom": 1.398, "share_of_its_oxygens_on_Si": 0.31, "share_of_its_oxygens_on_Hf": 0.69}}, "Si_O_Si_bridges": 43, "oxygens_on_one_Si": 10, "O_O_bonds": 0}, "structure_from_the_learned_potentials": {"cell_angstrom": [10.5, 10.5, 28.0], "elements": "Si O O O O Si Si O O O Si O Si O O Si Si O Si Si O O O O O O O Si O O Si O O O O O O O Si O Si Si O O Si O Si O O O O Si O O O O Si O O O Si O O Si O O Si O O Si Si Si O O O O Hf O O Hf Hf O O O O O Hf O O O O O Hf O O O Hf O O O O O O Hf O O Hf Hf Hf O O O O O Hf O O Hf Hf Hf O O Hf O O Hf O O O O Hf Hf O O Hf O Hf O Hf Hf O Hf Hf O B B O O B O O B O O", "tags": "1111101001001000110101010100110100111100100110101001001000011110010110111121112112111211121211222122111121221212211111122222212121221122221222221111111111", "positions_angstrom": [[6.883, 3.409, 13.884], [8.166, 9.696, 12.78], [1.831, 8.173, 11.258], [2.278, 1.445, 14.441], [8.683, 6.08, 16.615], [1.683, 9.349, 6.084], [9.11, 7.0, 9.776], [3.358, 4.165, 8.68], [4.925, 0.256, 5.842], [8.787, 8.523, 10.406], [9.61, 0.079, 6.268], [5.833, 0.377, 8.308], [3.157, 1.658, 11.511], [0.012, 7.313, 8.96], [5.95, 8.423, 5.512], [5.747, 9.278, 8.578], [8.816, 2.23, 10.073], [1.973, 2.787, 11.754], [7.364, 8.308, 6.356], [6.859, 0.244, 13.517], [2.105, 6.207, 7.927], [10.39, 2.575, 10.185], [8.967, 1.576, 6.09], [7.397, 3.442, 15.416], [4.511, 8.769, 7.633], [5.654, 8.915, 10.152], [7.072, 8.589, 7.94], [4.584, 9.181, 6.039], [8.577, 0.733, 10.703], [2.628, 0.148, 11.832], [1.116, 0.447, 8.389], [4.275, 2.022, 12.539], [8.209, 4.13, 6.78], [3.106, 8.949, 5.361], [8.933, 6.067, 11.096], [2.454, 6.123, 12.752], [5.718, 10.19, 12.494], [6.852, 10.118, 14.967], [8.014, 2.541, 7.012], [8.266, 6.064, 8.681], [9.064, 9.838, 11.336], [0.682, 6.831, 7.556], [0.907, 7.991, 6.477], [0.029, 9.876, 12.0], [5.591, 8.744, 11.775], [1.533, 2.036, 8.374], [1.89, 0.284, 15.434], [8.243, 2.182, 8.584], [1.393, 4.844, 10.109], [2.145, 10.183, 7.396], [6.48, 2.259, 6.605], [1.464, 9.726, 11.263], [10.131, 0.107, 7.826], [10.202, 5.732, 6.9], [5.389, 3.915, 13.795], [7.892, 6.78, 6.187], [8.597, 5.654, 7.131], [3.987, 2.076, 7.414], [8.492, 9.428, 5.949], [8.098, 3.47, 10.822], [0.813, 3.633, 11.031], [3.5, 6.402, 10.28], [7.14, 1.819, 13.366], [5.31, 1.259, 7.046], [0.48, 10.253, 5.39], [3.569, 1.806, 9.948], [3.064, 2.584, 8.612], [1.162, 10.245, 9.791], [4.256, 7.982, 12.199], [2.675, 5.5, 9.247], [3.002, 7.141, 11.663], [8.762, 4.603, 11.808], [2.814, 9.434, 15.479], [5.401, 0.444, 17.019], [1.985, 9.371, 20.825], [9.428, 3.634, 17.587], [7.092, 9.714, 17.025], [5.477, 8.38, 16.979], [8.984, 9.371, 20.824], [3.815, 9.635, 17.216], [1.931, 6.797, 18.414], [3.736, 9.045, 22.638], [0.193, 0.435, 18.962], [1.497, 3.619, 17.581], [4.179, 2.964, 16.037], [1.981, 1.398, 20.624], [9.884, 7.238, 15.51], [7.062, 2.786, 18.3], [3.473, 8.084, 18.469], [5.484, 4.119, 20.824], [5.522, 5.311, 17.116], [8.985, 4.123, 20.827], [5.45, 6.844, 18.404], [0.296, 10.358, 15.408], [3.734, 1.352, 22.578], [0.233, 6.604, 22.588], [3.736, 10.484, 21.107], [10.309, 4.219, 12.158], [7.235, 6.603, 22.583], [1.986, 4.123, 20.822], [0.178, 7.577, 17.588], [7.273, 0.288, 18.89], [3.732, 0.268, 19.014], [5.394, 1.671, 18.583], [0.237, 3.793, 22.637], [7.472, 8.112, 18.376], [5.484, 7.899, 22.214], [0.234, 10.486, 21.108], [3.496, 4.353, 17.224], [7.233, 3.793, 22.639], [0.22, 5.322, 18.913], [0.234, 9.047, 22.637], [8.982, 1.399, 20.627], [3.768, 2.85, 18.678], [3.59, 3.026, 14.163], [3.737, 5.567, 19.009], [2.502, 6.029, 16.787], [7.477, 4.354, 17.1], [8.959, 6.85, 18.533], [8.984, 7.899, 22.214], [8.986, 6.65, 20.63], [3.736, 6.603, 22.586], [5.484, 2.647, 22.213], [5.482, 1.398, 20.627], [0.234, 1.353, 22.58], [1.889, 1.801, 18.634], [7.233, 9.044, 22.638], [2.349, 4.554, 14.455], [5.482, 6.646, 20.63], [8.679, 7.576, 13.919], [8.985, 2.648, 22.213], [1.984, 7.9, 22.218], [6.792, 7.803, 12.412], [7.324, 5.574, 18.945], [0.235, 5.238, 21.115], [5.486, 9.369, 20.822], [3.735, 5.237, 21.112], [7.235, 1.352, 22.584], [9.066, 1.718, 18.567], [7.235, 5.235, 21.112], [1.983, 6.65, 20.633], [1.985, 2.648, 22.21], [7.236, 10.486, 21.11], [3.734, 3.794, 22.638], [0.21, 3.929, 18.283], [9.642, 10.253, 16.113], [8.917, 0.722, 16.764], [0.195, 2.881, 19.287], [1.87, 5.708, 13.944], [9.004, 9.029, 16.164], [2.229, 0.721, 16.991], [7.87, 8.225, 13.115], [0.846, 6.431, 14.516], [7.862, 4.498, 13.122]]}, "structure_after_r2SCAN": {"cell_angstrom": [10.5, 10.5, 28.0], "elements": "Si O O O O Si Si O O O Si O Si O O Si Si O Si Si O O O O O O O Si O O Si O O O O O O O Si O Si Si O O Si O Si O O O O Si O O O O Si O O O Si O O Si O O Si O O Si Si Si O O O O Hf O O Hf Hf O O O O O Hf O O O O O Hf O O O Hf O O O O O O Hf O O Hf Hf Hf O O O O O Hf O O Hf Hf Hf O O Hf O O Hf O O O O Hf Hf O O Hf O Hf O Hf Hf O Hf Hf O B B O O B O O B O O", "tags": "1111101001001000110101010100110100111100100110101001001000011110010110111121112112111211121211222122111121221212211111122222212121221122221222221111111111", "positions_angstrom": [[6.866, 3.559, 13.802], [8.101, 9.82, 12.721], [1.804, 8.205, 11.311], [2.173, 1.8, 14.377], [8.633, 6.441, 16.484], [1.683, 9.349, 6.084], [9.096, 7.046, 9.753], [3.358, 4.165, 8.68], [4.925, 0.256, 5.842], [8.754, 8.578, 10.364], [9.61, 0.079, 6.268], [5.833, 0.377, 8.308], [3.148, 1.711, 11.549], [0.012, 7.313, 8.96], [5.95, 8.423, 5.512], [5.747, 9.278, 8.578], [8.831, 2.282, 10.064], [2.028, 2.914, 11.768], [7.364, 8.308, 6.356], [6.784, 0.404, 13.414], [2.105, 6.207, 7.927], [10.417, 2.577, 10.215], [8.967, 1.576, 6.09], [7.299, 3.641, 15.354], [4.511, 8.769, 7.633], [5.629, 8.902, 10.138], [7.072, 8.589, 7.94], [4.584, 9.181, 6.039], [8.563, 0.793, 10.68], [2.546, 0.229, 11.876], [1.116, 0.447, 8.389], [4.272, 2.039, 12.589], [8.209, 4.13, 6.78], [3.106, 8.949, 5.361], [8.959, 6.147, 11.09], [2.479, 6.136, 12.784], [5.676, 10.296, 12.384], [6.744, 10.32, 14.872], [8.014, 2.541, 7.012], [8.266, 6.064, 8.681], [9.028, 9.893, 11.296], [0.682, 6.831, 7.556], [0.907, 7.991, 6.477], [-0.018, 9.908, 11.978], [5.553, 8.806, 11.762], [1.533, 2.036, 8.374], [1.81, 0.622, 15.362], [8.243, 2.182, 8.584], [1.37, 4.868, 10.078], [2.145, 10.183, 7.396], [6.48, 2.259, 6.605], [1.433, 9.76, 11.279], [10.131, 0.107, 7.826], [10.202, 5.732, 6.9], [5.388, 4.091, 13.603], [7.892, 6.78, 6.187], [8.597, 5.654, 7.131], [3.987, 2.076, 7.414], [8.492, 9.428, 5.949], [8.139, 3.554, 10.78], [0.818, 3.676, 11.032], [3.465, 6.415, 10.301], [7.121, 1.973, 13.27], [5.31, 1.259, 7.046], [0.48, 10.253, 5.39], [3.55, 1.827, 9.975], [3.064, 2.584, 8.612], [1.179, 10.23, 9.782], [4.222, 8.048, 12.201], [2.675, 5.5, 9.247], [2.985, 7.172, 11.679], [8.791, 4.682, 11.776], [2.776, 9.808, 15.398], [5.372, 0.803, 16.91], [1.937, 9.815, 20.687], [9.386, 4.028, 17.438], [7.047, 10.068, 16.943], [5.402, 8.737, 16.944], [8.935, 9.815, 20.685], [3.764, 10.029, 17.139], [1.914, 7.21, 18.287], [3.687, 9.488, 22.5], [0.14, 0.845, 18.832], [1.456, 4.088, 17.44], [4.238, 3.21, 15.959], [1.932, 1.842, 20.485], [9.902, 7.547, 15.428], [7.024, 3.208, 18.2], [3.35, 8.564, 18.436], [5.436, 4.563, 20.686], [5.485, 5.659, 16.957], [8.937, 4.566, 20.689], [5.395, 7.178, 18.279], [0.238, 10.648, 15.296], [3.686, 1.796, 22.44], [0.185, 7.048, 22.45], [3.688, 10.927, 20.969], [10.322, 4.274, 12.152], [7.186, 7.046, 22.445], [1.937, 4.566, 20.684], [0.138, 7.951, 17.437], [7.236, 0.71, 18.766], [3.69, 0.74, 18.879], [5.331, 2.111, 18.416], [0.189, 4.237, 22.499], [7.462, 8.52, 18.27], [5.436, 8.342, 22.076], [0.185, 10.929, 20.97], [3.436, 4.77, 16.946], [7.185, 4.237, 22.501], [0.157, 5.732, 18.78], [0.185, 9.49, 22.499], [8.934, 1.843, 20.489], [3.718, 3.314, 18.498], [3.625, 3.235, 14.113], [3.686, 5.974, 18.843], [2.606, 6.583, 16.646], [7.426, 4.718, 16.949], [8.915, 7.244, 18.405], [8.935, 8.343, 22.076], [8.937, 7.094, 20.491], [3.687, 7.046, 22.448], [5.435, 3.091, 22.075], [5.434, 1.842, 20.489], [0.186, 1.796, 22.442], [1.868, 2.261, 18.504], [7.184, 9.488, 22.5], [2.542, 4.865, 14.72], [5.434, 7.09, 20.492], [8.724, 7.745, 13.812], [8.936, 3.091, 22.075], [1.935, 8.344, 22.079], [6.751, 7.898, 12.432], [7.257, 5.987, 18.797], [0.186, 5.681, 20.976], [5.437, 9.813, 20.683], [3.687, 5.68, 20.974], [7.187, 1.795, 22.446], [9.028, 2.104, 18.429], [7.186, 5.678, 20.974], [1.935, 7.094, 20.494], [1.936, 3.091, 22.071], [7.187, 10.929, 20.972], [3.686, 4.237, 22.499], [0.156, 4.346, 18.146], [9.574, 10.555, 15.991], [8.87, 1.039, 16.641], [0.16, 3.296, 19.146], [1.938, 5.905, 14.053], [8.933, 9.335, 16.014], [2.134, 1.09, 16.904], [7.842, 8.37, 13.072], [0.869, 6.611, 14.515], [7.886, 4.62, 13.077]]}, "run_times": ["melt and quench of 2 cells with the learned potential PET-MAD, 64 runs (154 atoms): 2,157 to 5,452 s each on 4 vCPUs (AMD EPYC, Intel Xeon).", "r²SCAN relaxation, 128 runs (154 atoms): 102 to 802 s each on 16 vCPUs (AMD EPYC, Intel Xeon).", "HSE06 single point, 4 runs (154 atoms): 323 to 417 s each on 16 vCPUs (AMD EPYC)."]}